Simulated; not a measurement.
{"formula": "U3Np2PuN6", "space_group": "C2/m", "property": "plasma frequency and Fermi velocity", "method": {"name": "r²SCAN", "program": "The DFT code and BoltzTraP2 26.3.1", "known_error": "In our tests on 28 metals, its plasma frequencies missed the measured ones by 13% in the median and were mostly too high, most of all in the magnets Fe and FeSn, at 1.7 and 2.6 times the measured."}, "notes": ["BoltzTraP2 interpolated the bands from 2269 irreducible k-points. The sums over the Fermi surface are at 300 K, without spin–orbit coupling, averaged over magnetic domains. The plasma frequency is Drude's, unscreened. All electrons are taken to have one mean free path λ, which isn't calculated. Correlations that make electrons heavier are left out.", "In reality an actinide's 5f bands are much changed by spin–orbit coupling and by correlation, which are left out, so these figures are only a rough guide wherever those bands reach the Fermi level.", "These are the figures of the magnetic order that is given, and can change much with that order.", "The remaining notes are on the crystal's structure and ground state.", "A partly filled 5f shell has several states in r²SCAN, and a calculation can end in one that is up to 0.1 eV per atom above the lowest, with another gap and another ranking of the magnetic orders. In our tests, r²SCAN's volumes for metals with moments on uranium, plutonium or americium ran from 6% too small to 15% too large. In our tests against measurement, r²SCAN bound U₂N₃ too strongly, by 0.12 to 0.15 eV per atom, though it had UN's formation energy right.", "r²SCAN can give a metal moments that are too large, or that the real one lacks, and can choose the wrong order."], "caution": "The crystal's structure or ground state is in some doubt; see the notes after the results.", "values": {"plasma_frequency_eV": 1.66, "rms_fermi_velocity_1e5_m_per_s": 1.77, "resistivity_times_mean_free_path_1e-16_ohm_m2": 34.7, "lowest_plasma_frequency_eV": 1.41, "highest_plasma_frequency_eV": 1.9, "resistivity_times_mean_free_path_along_best_axis_1e-16_ohm_m2": 28.6, "resistivity_times_mean_free_path_along_worst_axis_1e-16_ohm_m2": 51.5}, "structure": {"cell": {"a": 6.029, "b": 10.524, "c": 5.994, "beta": 110.02}, "sites": [["U", "2a", 0, 0, 0], ["U", "4g", 0, 0.3338, 0], ["Np", "4h", 0, 0.1664, 0.5], ["Pu", "2d", 0, 0.5, 0.5], ["N", "4i", 0.2554, 0, 0.767], ["N", "8j", 0.2448, 0.1697, 0.2338]], "relaxed_in": "r²SCAN", "starting_structure": "a calculated one from the Alexandria database"}, "ground_state": {"method": "r²SCAN", "program": "dft", "energy_above_hull_meV_per_atom": 6, "magnetic_order": "antiferromagnetic", "kind_of_order_is_decided_in_this_method": false}, "notes_on_the_results": {"notes": ["The plasma frequency is 1.90 eV along b, 1.65 at 2° from [101] and 1.41 at 2° from [10−1], with a root mean square of 1.66. On their own k-mesh, these sums have 0.50 states per eV and atom at the Fermi level.", "The resistivity times λ is 28.6 × 10⁻¹⁶ Ω m² along b, 31.1 at 2° from [101] and 51.5 at 2° from [10−1], with a harmonic mean of 34.7.", "The remaining notes are on the crystal's structure and ground state.", "The ground state's moments on uranium, neptunium and plutonium are the spins alone, without the orbital moments that spin–orbit coupling brings. The real moments on uranium, neptunium and plutonium, and their order, may be quite different, and in many such metals they vanish.", "The magnetic order is undecided, since the lowest states are too close to rank with confidence.", "In its magnetic order, a distortion strains the crystal by up to 0.8% and shifts atoms by up to 0.01 Å, which is averaged out in the structure that is given.", "DFT can miss strong correlation in the 5f bands of uranium, neptunium and plutonium, so the real states at the Fermi level may be quite different.", "Spin–orbit coupling takes the ground state's density of states at the Fermi level from 0.56 to 0.91 per eV per atom. So large a change may come from a sharp peak, and is then unreliable."]}, "run_times": {"this_property": ["r²SCAN single point with band energies, 15 runs (24 atoms, 288 k-points, spin-polarised): from 6.1 min (bands at 122 k-points) to 15 min (bands at 332 k-points) on 16 vCPUs, summing to 1.8 h.", "BoltzTraP2, band interpolation and Boltzmann transport, 4 runs (24 atoms): from 7 s (30 bands, 122 irreducible k-points) to 31 s (32 bands, 2,269 irreducible k-points) on 4 vCPUs (AMD EPYC), summing to 59 s.", "Together these used 29 vCPU-hours."]}}